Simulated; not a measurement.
{"formula": "C11H15N3O4S", "space_group": "P-1", "property": "effective masses", "method": {"name": "r²SCAN+rVV10 without spin–orbit coupling or phonons, as the bare bands' conductivity masses, averaged over each edge's carriers at 300 K", "program": "The DFT code and BoltzTraP2 26.3.1"}, "notes": ["A carrier's mass is the harmonic mean over directions.", "The distance to the next band is the least at one k-point, among the states within 0.1 eV of the edge.", "A density-of-states mass gives the effective density of states at 300 K, and can lie under the conductivity mass where a band isn't parabolic.", "Values are capped at 50 mₑ. A heavier mass is only rough, and the interpolation's noise can make it far too light.", "Coordinates of k are in the reciprocal axes of the conventional cell.", "The remaining notes are on the crystal's structure and ground state.", "In a crystal of molecules, the gap in r²SCAN+rVV10 was typically 35 to 45% narrower than by G₀W₀ in our tests."], "values": {"electron_mass_mₑ": 8.6, "electron_masses_by_direction_mₑ": {"at 3° from a": 3.2, "at 12° from b": 34, "at 12° from the normal to the ab plane": "over 50"}, "electron_density_of_states_mass_mₑ": 6.8, "effective_density_of_conduction_states_at_300_K_per_cm3": 4.4e+20, "conduction_bottom_at": "zone-boundary point k = (0.5, −0.5, 0)", "distance_to_the_next_conduction_band_eV": 0.06, "hole_mass_mₑ": 6.3, "hole_masses_by_direction_mₑ": {"at 7° from [110]": 3.0, "at 18° from [101]": 9.3, "at 20° from [1−1−1]": 30}, "hole_density_of_states_mass_mₑ": 6.0, "effective_density_of_valence_states_at_300_K_per_cm3": 3.7e+20, "valence_top_at": "zone-boundary point k = (0.5, 0.5, −0.5)", "distance_to_the_next_valence_band_eV": 0.01}, "structure": {"cell": {"a": 6.043, "b": 10.142, "c": 11.544, "alpha": 113.57, "beta": 101.02, "gamma": 92.12}, "sites": [["C", "2i", 0.0346, 0.1122, 0.4308], ["C", "2i", 0.0053, 0.6193, 0.1924], ["C", "2i", 0.0984, 0.6375, 0.9252], ["C", "2i", 0.1591, 0.4978, 0.885], ["C", "2i", 0.125, 0.3373, 0.1085], ["C", "2i", 0.1351, 0.9884, 0.6918], ["C", "2i", 0.2266, 0.5928, 0.2269], ["C", "2i", 0.2658, 0.8942, 0.8501], ["C", "2i", 0.2896, 0.4538, 0.1853], ["C", "2i", 0.3746, 0.6751, 0.5839], ["C", "2i", 0.4555, 0.8345, 0.6718], ["H", "2i", -0.0376, 0.7288, 0.2247], ["H", "2i", 0.045, 0.8392, 0.4871], ["H", "2i", 0.0461, 0.0486, 0.7666], ["H", "2i", 0.1178, 0.1994, 0.4155], ["H", "2i", 0.1654, 0.052, 0.4573], ["H", "2i", 0.1362, 0.953, 0.8962], ["H", "2i", 0.1725, 0.2286, 0.0737], ["H", "2i", 0.2273, 0.6612, 0.507], ["H", "2i", 0.2386, 0.0661, 0.6741], ["H", "2i", 0.332, 0.4793, 0.9141], ["H", "2i", 0.3286, 0.6166, 0.6389], ["H", "2i", 0.389, 0.1541, 0.2573], ["H", "2i", 0.4639, 0.4367, 0.2118], ["H", "2i", 0.5115, 0.6259, 0.5389], ["H", "2i", 0.4912, 0.8947, 0.616], ["O", "2i", 0.1993, 0.9076, 0.0895], ["O", "2i", 0.3433, 0.837, 0.3517], ["O", "2i", 0.4032, 0.3109, 0.6651], ["O", "2i", 0.4987, 0.7445, 0.08], ["N", "2i", 0.2893, 0.9078, 0.7443], ["N", "2i", 0.3903, 0.815, 0.8972], ["N", "2i", 0.4013, 0.7149, 0.31], ["S", "2i", 0.3106, 0.7897, 0.0133]], "relaxed_in": "r²SCAN+rVV10", "starting_structure": "a measured one from the Crystallography Open Database"}, "ground_state": {"method": "r²SCAN+rVV10", "program": "dft", "energy_above_hull_meV_per_atom": 306, "magnetic_order": "none"}, "notes_on_the_results": {"notes": ["Electrons, whose edge lies at the zone-boundary point k = (0.5, −0.5, 0): 3.25 mₑ at 3° from a, 33.8 at 12° from b and 85 at 12° from the normal to the ab plane, with a harmonic mean of 8.58. Their density-of-states mass, with all bands and valleys, is 6.76 mₑ. At the edge's own wavevector, the next band lies 0.10 eV higher. Among the states within 0.1 eV of the edge, that vertical distance falls to about 0.06 eV.", "The remaining notes are on the crystal's structure and ground state.", "Its volume ends 8% smaller than in the measured structure from which it began. The calculation leaves out thermal and zero-point expansion."], "on_the_method": {"known_error": "We have no test on crystals of molecules or on bands as narrow as its electrons' and holes', whose masses depend strongly on the functional, and whose real carriers often hop as small polarons."}}, "run_times": {"this_property": ["r²SCAN+rVV10 single point with band energies, 5 runs (68 atoms, 16 k-points): from 14 s (bands at 7 k-points) to 1.9 min (bands at 320 k-points) on 16 vCPUs (Intel Xeon), summing to 5.1 min.", "BoltzTraP2, band interpolation and Boltzmann transport (68 atoms, 4 bands, 316 irreducible k-points): 4 s on 4 vCPUs (AMD EPYC).", "Together these used 82 vCPU-minutes."]}}